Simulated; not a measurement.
{"material": "amorphous SiO₂/largely crystalline HfO₂ with an oxide layer of 50% Pr and 50% Zr", "family": "dipole layers between amorphous silica and largely crystalline hafnia", "design": {"dopant": "Zr", "codopant": "Pr", "share": 50}, "added_cations_1e14_per_cm2": {"Pr": 3.63, "Zr": 3.63}, "method": "Learned potentials made this structure. NEP89 quenched the two films, and PET-MAD relaxed them, and then, with every mass set to 25 u, melted the middle of the stack at 5000 K, held it at 3200 K for 4.5 ps, cooled it to 1400 K in 9 ps and then to 100 K, and relaxed it. r²SCAN in our DFT code at 500 eV (PAW, Γ point, dipole correction) then relaxed it for up to 12 steps, towards 0.12 eV/Å. Atoms tagged 0 stayed where the potentials put them, and those tagged 2 moved as one body. The undoped stacks' and crystalline oxides' values were calculated beforehand in our DFT code, with the same PAW files. A threshold shift is the vacuum step of a blank, which is the same stack with a layer of HfO₂, less this stack's. The learned potential is poor for open 4f shells, so it melted La in place of Pr, and only the DFT relaxation tells the two apart. There Pr is trivalent, with its 4f electrons held in the core, so their levels are left out of the gap.", "check_against_measurements": "This method missed its check: for six elements, differences between mean shifts were 0.32 V off, where 0.25 was allowed and predicting no change gives 0.44. That supports a large change's direction, and not its size. The other quantities are unchecked. No measured shift was compared for Pr. No measured shift was compared for Zr.", "limits": "There is no silicon channel, gate metal or fixed charge, and the layer was put at the interface by hand. The potentials have no explicit long-range electrostatics. PET-MAD's energies favour large dipoles more than r²SCAN's do, so it probably exaggerates differences between layers. The slab's free faces can set its gap. The melt's height is fixed by an assumed volume for each oxide, which the added thickness mostly repeats.", "note": "This is one small glass. Its step scatters from glass to glass by 0.6 to 1.2 V, depending on the layer, so only the mean of many is a prediction. A state's shares are as our DFT code divides it among the atoms, and another division would give other shares.", "caution": "Some of these results are doubtful; see the notes after them.", "zero_of_the_shifts": "The blank only adds HfO₂ to HfO₂, which should shift nothing, yet its vacuum step lies 0.26 ± 0.05 V from that of the stack with no layer, for an unknown cause. So the zero of these shifts is unsure by about that much, and those from the blank were mostly more negative than the measured ones.", "threshold_shift_of_all_cells_V": {"mean": -0.477, "standard_error": 0.066, "cells": 127, "mean_from_the_stack_with_no_layer": -0.214}, "r2SCAN": {"vacuum_step_hafnia_less_silica_eV": -0.62, "slab_gap_eV": 3.719, "highest_filled_state_shares": {"Si": 0.0, "O": 0.96, "Hf": 0.04, "Pr": 0.0, "Zr": 0.0}, "lowest_empty_state_shares": {"Si": 0.01, "O": 0.35, "Hf": 0.06, "Pr": 0.26, "Zr": 0.32}, "threshold_shift_V": -1.158, "largest_force_left_eV_per_angstrom": 0.548, "dopants": {"Pr": {"effective_coordination_number": 5.98, "oxygen_bond_angstrom": 2.446, "share_of_its_oxygens_on_Si": 0.5, "share_of_its_oxygens_on_Hf": 0.6}, "Zr": {"effective_coordination_number": 5.73, "oxygen_bond_angstrom": 2.116, "share_of_its_oxygens_on_Si": 0.25, "share_of_its_oxygens_on_Hf": 0.75}}, "Si_O_Si_bridges": 42, "oxygens_on_one_Si": 12, "O_O_bonds": 0}, "structure_from_the_learned_potentials": {"cell_angstrom": [10.5, 10.5, 29.0], "elements": "Si O O Si O O O O O O O O O O Si O O O O Si O Si O Si O O O Si O O Si O Si Si O O O O O Si O O Si Si Si Si Si O O O O O O Si Si O O O Si Si Si Si O O O O O O Si Si O O O O O Hf O O Hf Hf O O O Hf Hf O Hf O Hf O O Hf O O O O O O O O O O Hf Hf O Hf O Hf Hf Hf O O Hf O O O O O O O O Hf O O O O O O Hf O O Hf O Hf Hf O Hf O Hf Hf Hf O O O Pr O Zr Zr Zr O O Zr O O O O O Pr O O O O O Pr Pr O", "tags": "0110000011001011011111110101001001100110111010111110011011000011000001101222211212122212221112222212212111211111211122111211212112221111222121221111111111111111111111", "positions_angstrom": [[5.218, 5.362, 7.82], [0.857, 6.119, 11.613], [7.965, 3.912, 8.99], [4.324, 3.213, 5.931], [1.137, 1.319, 5.747], [6.629, 0.207, 5.949], [0.399, 10.289, 7.901], [4.559, 6.758, 7.261], [2.729, 0.741, 8.364], [6.638, 4.052, 16.711], [2.836, 3.386, 5.289], [2.194, 7.564, 6.477], [0.759, 8.08, 9.804], [7.838, 1.337, 8.066], [2.094, 2.074, 8.967], [9.308, 6.181, 9.826], [4.456, 1.588, 6.06], [9.091, 9.368, 9.58], [6.033, 6.762, 11.935], [10.28, 2.705, 10.6], [5.43, 5.577, 9.426], [3.868, 10.285, 8.957], [3.973, 0.033, 10.554], [6.056, 2.775, 11.744], [0.028, 6.51, 5.328], [9.556, 10.366, 12.112], [10.154, 7.907, 7.482], [10.361, 7.06, 10.711], [5.563, 3.87, 5.055], [4.366, 4.037, 7.354], [2.356, 5.073, 15.022], [4.326, 9.26, 6.108], [7.028, 4.199, 5.757], [9.288, 4.847, 8.905], [9.357, 7.839, 11.718], [3.38, 8.829, 8.473], [7.637, 2.713, 5.965], [4.862, 7.1, 14.29], [4.726, 1.889, 12.17], [1.472, 2.885, 6.025], [2.483, 5.166, 13.399], [7.172, 9.531, 11.318], [6.291, 6.958, 13.562], [0.607, 7.782, 6.159], [2.392, 6.322, 12.25], [0.201, 0.11, 6.28], [8.737, 9.325, 11.19], [7.12, 2.305, 12.843], [0.846, 1.684, 9.939], [6.344, 2.28, 10.197], [2.267, 1.082, 12.354], [1.792, 2.91, 7.617], [9.182, 0.542, 5.968], [5.16, 5.697, 11.033], [7.713, 2.329, 9.34], [9.522, 5.233, 7.378], [5.606, 4.311, 11.725], [10.464, 3.987, 9.612], [10.381, 8.952, 8.714], [7.81, 1.194, 6.465], [5.103, 0.162, 6.501], [3.623, 8.076, 7.047], [3.156, 2.553, 10.14], [8.874, 1.955, 10.38], [5.194, 0.178, 8.109], [0.514, 9.245, 5.444], [6.644, 5.122, 7.052], [0.252, 3.848, 5.552], [9.777, 5.136, 5.791], [3.417, 1.412, 11.32], [3.627, 9.714, 20.265], [8.309, 4.967, 5.069], [9.42, 10.44, 15.19], [5.466, 8.444, 22.12], [5.467, 5.725, 21.936], [1.969, 6.979, 23.518], [1.968, 5.726, 21.936], [2.824, 1.07, 16.362], [8.93, 5.626, 19.656], [5.464, 1.724, 23.509], [7.223, 5.799, 14.25], [3.714, 0.431, 23.874], [3.672, 1.641, 19.337], [7.215, 9.562, 22.406], [0.216, 4.316, 22.424], [1.963, 3.199, 22.127], [4.704, 0.046, 16.352], [7.213, 2.871, 23.944], [8.963, 1.724, 23.512], [8.966, 3.202, 22.131], [1.658, 3.369, 17.925], [6.524, 7.951, 18.783], [1.647, 7.324, 18.32], [7.215, 8.126, 23.94], [1.959, 0.475, 21.923], [8.97, 5.73, 21.942], [8.963, 0.477, 21.923], [1.968, 8.446, 22.12], [0.352, 9.642, 20.338], [0.214, 2.87, 23.945], [5.464, 0.473, 21.922], [5.33, 1.826, 17.135], [3.716, 4.314, 22.416], [6.267, 3.924, 18.677], [10.268, 4.304, 20.262], [5.402, 0.594, 19.759], [3.718, 8.127, 23.939], [3.251, 8.414, 18.635], [0.026, 3.811, 17.02], [9.019, 2.46, 19.949], [0.347, 1.822, 19.972], [7.115, 9.603, 20.141], [5.467, 6.978, 23.519], [9.889, 9.001, 17.413], [1.823, 10.108, 18.278], [4.394, 4.162, 18.672], [7.213, 0.429, 23.879], [3.719, 5.682, 23.891], [6.707, 10.433, 15.595], [2.444, 7.79, 12.878], [6.746, 2.058, 19.548], [3.717, 9.562, 22.402], [8.843, 0.81, 18.522], [8.882, 4.116, 15.506], [7.217, 5.682, 23.896], [7.169, 7.815, 16.844], [8.967, 8.448, 22.128], [7.114, 5.844, 18.438], [9.207, 9.537, 19.35], [5.466, 3.198, 22.124], [0.224, 5.683, 23.899], [1.963, 1.724, 23.511], [2.263, 6.6, 15.622], [3.497, 2.91, 17.373], [8.249, 8.866, 15.468], [10.454, 1.968, 16.208], [0.218, 9.564, 22.404], [0.211, 0.429, 23.879], [8.969, 6.981, 23.524], [1.946, 0.738, 19.916], [7.216, 4.316, 22.421], [3.752, 8.733, 16.704], [3.714, 2.872, 23.94], [0.221, 8.127, 23.938], [7.846, 1.869, 16.43], [3.381, 4.098, 15.739], [7.781, 5.675, 16.381], [0.832, 0.149, 16.623], [3.256, 8.275, 14.672], [10.36, 3.104, 12.175], [4.764, 7.264, 19.152], [0.533, 7.36, 16.704], [9.758, 5.81, 17.588], [7.528, 4.298, 20.337], [0.792, 4.621, 15.251], [9.37, 7.1, 15.299], [1.329, 9.075, 15.481], [6.213, 0.012, 13.031], [7.159, 8.343, 13.839], [3.572, 6.022, 11.187], [8.528, 7.613, 19.515], [4.277, 9.995, 14.415], [8.823, 3.454, 18.205], [0.306, 1.033, 13.387], [9.5, 5.02, 13.563], [5.457, 9.781, 18.214]]}, "structure_after_r2SCAN": {"cell_angstrom": [10.5, 10.5, 29.0], "elements": "Si O O Si O O O O O O O O O O Si O O O O Si O Si O Si O O O Si O O Si O Si Si O O O O O Si O O Si Si Si Si Si O O O O O O Si Si O O O Si Si Si Si O O O O O O Si Si O O O O O Hf O O Hf Hf O O O Hf Hf O Hf O Hf O O Hf O O O O O O O O O O Hf Hf O Hf O Hf Hf Hf O O Hf O O O O O O O O Hf O O O O O O Hf O O Hf O Hf Hf O Hf O Hf Hf Hf O O O Pr O Zr Zr Zr O O Zr O O O O O Pr O O O O O Pr Pr O", "tags": "0110000011001011011111110101001001100110111010111110011011000011000001101222211212122212221112222212212111211111211122111211212112221111222121221111111111111111111111", "positions_angstrom": [[5.218, 5.362, 7.82], [0.769, 5.993, 11.47], [7.91, 3.875, 9.005], [4.324, 3.213, 5.931], [1.137, 1.319, 5.747], [6.629, 0.207, 5.949], [0.399, 10.289, 7.901], [4.559, 6.758, 7.261], [2.743, 0.733, 8.362], [6.583, 3.87, 16.22], [2.836, 3.386, 5.289], [2.194, 7.564, 6.477], [0.747, 8.041, 9.777], [7.838, 1.337, 8.066], [2.105, 2.063, 8.962], [9.206, 6.176, 9.776], [4.456, 1.588, 6.06], [9.106, 9.381, 9.576], [5.942, 6.692, 11.748], [10.285, 2.73, 10.542], [5.441, 5.48, 9.395], [3.88, 10.273, 8.963], [3.974, 0.001, 10.561], [6.007, 2.698, 11.818], [0.028, 6.51, 5.328], [8.933, 10.277, 12.188], [10.154, 7.907, 7.482], [10.31, 7.019, 10.631], [5.563, 3.87, 5.055], [4.366, 4.037, 7.354], [2.398, 5.057, 14.882], [4.326, 9.26, 6.108], [7.028, 4.199, 5.757], [9.217, 4.83, 8.879], [9.328, 7.785, 11.664], [3.38, 8.829, 8.473], [7.637, 2.713, 5.965], [4.791, 7.022, 14.069], [4.676, 1.809, 12.211], [1.472, 2.885, 6.025], [2.355, 5.025, 13.255], [6.938, 9.166, 10.968], [6.215, 6.872, 13.356], [0.607, 7.782, 6.159], [2.316, 6.164, 12.088], [0.201, 0.11, 6.28], [8.513, 9.166, 11.092], [7.054, 2.22, 12.936], [0.821, 1.686, 9.883], [6.366, 2.162, 10.286], [2.169, 0.968, 12.291], [1.792, 2.91, 7.617], [9.182, 0.542, 5.968], [5.089, 5.568, 10.964], [7.695, 2.285, 9.37], [9.522, 5.233, 7.378], [5.554, 4.221, 11.726], [10.427, 4.005, 9.563], [10.381, 8.952, 8.714], [7.81, 1.194, 6.465], [5.103, 0.162, 6.501], [3.623, 8.076, 7.047], [3.136, 2.509, 10.173], [8.892, 1.946, 10.377], [5.194, 0.178, 8.109], [0.514, 9.245, 5.444], [6.644, 5.122, 7.052], [0.252, 3.848, 5.552], [9.777, 5.136, 5.791], [3.371, 1.348, 11.349], [3.558, 9.482, 19.84], [8.309, 4.967, 5.069], [9.34, 10.35, 14.957], [5.426, 8.174, 21.7], [5.427, 5.454, 21.516], [1.929, 6.709, 23.098], [1.928, 5.455, 21.516], [3.108, 1.017, 16.158], [8.849, 5.427, 19.296], [5.424, 1.454, 23.089], [7.171, 5.685, 13.955], [3.674, 0.16, 23.454], [3.65, 1.466, 19.081], [7.175, 9.291, 21.986], [0.176, 4.046, 22.004], [1.923, 2.929, 21.707], [4.766, -0.056, 16.073], [7.172, 2.601, 23.523], [8.923, 1.454, 23.092], [8.926, 2.932, 21.711], [1.567, 2.984, 17.678], [6.444, 7.702, 18.414], [1.567, 7.128, 17.946], [7.175, 7.855, 23.52], [1.919, 0.205, 21.503], [8.93, 5.46, 21.522], [8.922, 0.207, 21.503], [1.928, 8.176, 21.7], [0.312, 9.329, 19.912], [0.173, 2.6, 23.525], [5.424, 0.203, 21.502], [5.559, 1.664, 17.188], [3.676, 4.044, 21.996], [6.315, 3.524, 18.231], [10.196, 4.052, 19.79], [5.437, 0.424, 19.342], [3.677, 7.857, 23.518], [3.179, 8.235, 18.233], [-0.004, 3.601, 16.709], [9.0, 2.244, 19.587], [0.275, 1.52, 19.796], [7.095, 9.384, 19.743], [5.426, 6.707, 23.099], [9.78, 8.699, 16.998], [1.733, 9.956, 17.855], [4.492, 3.932, 18.455], [7.172, 0.159, 23.459], [3.679, 5.412, 23.471], [6.735, 10.313, 15.261], [2.375, 7.663, 12.615], [6.942, 1.714, 19.375], [3.677, 9.292, 21.982], [9.107, 0.524, 17.873], [8.942, 3.977, 15.13], [7.177, 5.412, 23.476], [7.083, 7.595, 16.484], [8.927, 8.178, 21.708], [7.051, 5.567, 18.054], [9.148, 9.313, 18.975], [5.426, 2.928, 21.704], [0.184, 5.413, 23.479], [1.922, 1.454, 23.09], [2.426, 6.603, 15.372], [3.454, 2.716, 17.19], [8.204, 8.725, 15.218], [10.591, 1.882, 15.585], [0.178, 9.294, 21.984], [0.171, 0.159, 23.459], [8.929, 6.71, 23.104], [1.921, 0.518, 19.526], [7.175, 4.046, 22.001], [3.724, 8.703, 16.352], [3.674, 2.601, 23.52], [0.181, 7.856, 23.518], [7.865, 1.79, 15.802], [3.322, 3.995, 15.588], [7.723, 5.479, 16.058], [0.455, -0.085, 16.37], [3.204, 8.306, 14.368], [10.367, 3.1, 12.118], [4.66, 7.049, 18.703], [0.523, 7.036, 16.319], [9.677, 5.586, 17.264], [7.487, 4.042, 19.916], [0.804, 4.881, 15.287], [9.343, 6.968, 14.921], [1.26, 9.024, 15.167], [6.262, -0.141, 12.754], [7.116, 8.228, 13.593], [3.478, 5.796, 11.033], [8.458, 7.39, 19.104], [4.348, 9.92, 14.099], [8.755, 3.132, 17.723], [0.096, 0.955, 13.179], [9.505, 5.153, 13.316], [5.461, 9.545, 17.865]]}, "notes_on_the_results": {"known_limit": "Where our DFT code holds a lanthanide's 4f shell in the core, it uses pslibrary's PAW files with an added f projector. That projector was set by agreement with VASP, so a repeat in VASP isn't wholly independent. "}, "run_times": ["melt and quench of 2 cells with the learned potential PET-MAD, 64 runs (166 atoms): 2,256 to 5,454 s each on 4 vCPUs (AMD EPYC, Intel Xeon).", "r²SCAN relaxation in our DFT code, 128 runs (166 atoms): 138 to 1,035 s each on 16 vCPUs (AMD EPYC, Intel Xeon).", "HSE06 single point in our DFT code, 4 runs (166 atoms): 427 to 1,024 s each on 16 vCPUs (AMD EPYC, Intel Xeon)."]}